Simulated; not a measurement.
{"formula": "LaPd5Al2", "space_group": "Immm", "property": "orbital make-up of the electronic states", "method": {"name": "r²SCAN, with Löwdin's projections of the states", "program": "our DFT code", "known_error": "In our tests on 61 crystals, our DFT code and VASP agreed within 0.05 eV on a centre and 1 point on a share nine times in ten, but another choice of orbitals often changes a share by 10 to 60% of itself, and typically moves a centre by 0.1 eV, or by 0.3 for an early metal's d and 0.7 for a metal's p."}, "notes": ["Our DFT code projects the states on free atoms' orbitals, made orthogonal by Löwdin's method, and our own script averages over energy, so counts and shares are approximate.", "A shell's centre is the mean energy of the middle 80% of its filled states, over all its element's atoms, and its marks are the means around their 10% and 90% points. Its count includes its share of the bonds, so a formally empty shell has one too.", "Energies are from the Fermi level, and states are counted down to −12 eV, or −17 for La 5d and Al 3p. A shell may have gaps between its marks, so its centre is a mean and needn't be a level. Weight in a distant band can pull a mark far out, and the centre too.", "Densities of states are of both spins, and are converged to about 5%, except beside narrow peaks and in dips. Those at the Fermi level are averaged over about 0.1 eV, so beside a steep edge they take in its tail.", "The rest of the states lies in shells that aren't named, such as most elements' outer s, or in no orbital, as between the atoms. Most metals' empty p shells aren't projected on, so their neighbours' counts and shares take in part of that weight.", "The d shell of La is wide enough to take in part of the neighbours' states, so its weight in the filled states and at the Fermi level can be too high.", "The f shell of La is empty in the free atom, so its count is mixed in from other states, and its weight in the filled states and at the Fermi level depends much on the projection."], "structure": {"cell": {"a": 3.962, "b": 6.97, "c": 10.205}, "sites": [["La", "2a", 0, 0, 0], ["Pd", "2d", 0.5, 0, 0.5], ["Pd", "8l", 0, 0.1981, 0.3546], ["Al", "4j", 0.5, 0, 0.2648]], "relaxed_in": "r²SCAN", "starting_structure": "a calculated one from the Alexandria database"}, "values": {"filled_shells": {"La 5d": {"electrons_per_atom": 1.9, "centre_eV": -2.63, "lower_mark_eV": -5.5, "upper_mark_eV": -0.3}, "La 4f": {"electrons_per_atom": 0.2, "centre_eV": -2.28, "lower_mark_eV": -4.5, "upper_mark_eV": -0.3}, "Pd 4d": {"electrons_per_atom": 9.3, "centre_eV": -3.37, "lower_mark_eV": -5.0, "upper_mark_eV": -1.8}, "Al 3p": {"electrons_per_atom": 1.9, "centre_eV": -3.52, "lower_mark_eV": -5.6, "upper_mark_eV": -0.5}}, "states_at_the_fermi_level_per_eV_per_atom": 0.48, "mean_states_per_eV_per_atom_in_ranges_from_the_fermi_level": {"−1.5 to 0 eV": 0.39, "−0.3 to 0 eV": 0.42, "0 to 0.3 eV": 0.47, "0 to 1.5 eV": 0.52}, "shares_at_the_fermi_level_percent": {"Al 3p": 30, "La 5d": 26, "Pd 4d": 23, "La 4f": 2, "the rest": 18}, "states_at_the_fermi_level_per_eV_per_atom_of_its_element": {"La 5d": 1.0, "La 4f": 0.079, "Pd 4d": 0.18, "Al 3p": 0.58}}, "ground_state": {"method": "r²SCAN", "program": "our DFT code", "energy_above_hull_meV_per_atom": 97, "magnetic_order": "none"}, "notes_on_the_results": {"notes": ["Within 1.5 eV of the Fermi level the density of states, per eV and atom and averaged over about 0.1 eV, is highest (0.64) at −1.35 eV. Within 1.5 eV of the Fermi level it is lowest (0.23) at −0.75 eV.", "The remaining notes are on the crystal's structure and ground state.", "The crystal lies 97 meV per atom above another structure of this formula, one built by analogy with a form of CePd₅Al₂, in space group I4/mmm."]}, "run_times": {"this_property": ["Our DFT code, r²SCAN single point with density of states (8 atoms, 10×10×10 k-mesh, 19×19×19 k-mesh for the density of states): 68 s on 16 vCPUs (Intel Xeon)."]}}